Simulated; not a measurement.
{"formula": "Ti6AgIn5", "space_group": "Cmmm", "property": "relaxed structure and formation energy", "method": {"name": "r²SCAN", "program": "dft", "known_error": "On alloys and other crystals with few anions or none in our tests, it missed measured formation enthalpies by 0.05 eV per atom and volumes by 1.5% on average. Its competing phases and elements may have used any of our builds. Put on one zero, their energies agreed within 0.13 meV per atom in nine of ten, but about one magnetic run in fifty ended in another state."}, "notes": ["A learned potential took the relaxation's first steps, and DFT finished it. No distortion of lower symmetry was looked for, except any that an order of spins or orbitals brings, so the crystal may be unstable against one.", "The hull is built from a list of measured and predicted phases of these elements, in the same method. Most of those were relaxed by a learned potential and then loosely by DFT, which in a few left the potential's cell as it was.", "In our tests the cohesive energies of 22 transition metals missed by 0.4 eV per atom on average, and a compound carries its elements' errors in proportion.", "The states at the Fermi level are averaged over about 0.1 eV.", "A label such as Ti1 counts that element's sites, in the structure's order.", "The formation energy is relative to ω-Ti (lower in r²SCAN than its usual form), fcc Ag and tetragonal In.", "Our list of phases has no other structure of this formula, so none was compared.", "r²SCAN can give a metal moments that are too large, or that the real one lacks, and can choose the wrong order."], "values": {"formation_energy_eV_per_atom": -0.245, "energy_above_hull_meV_per_atom": 0, "cohesive_energy_eV_per_atom": 3.83, "band_gap_eV": 0.0, "states_at_fermi_level_per_eV_per_atom": 0.27, "unenhanced_sommerfeld_coefficient_mJ_per_K2_per_mol_of_atoms": 0.64, "density_g_per_cm3": 7.07, "volume_Å3_per_atom": 18.98, "magnetic_order": "antiferromagnetic", "kind_of_order_is_decided_in_this_method": true, "net_moment_μB_per_formula_unit": 0.0, "dimensions_of_bonding": 3, "is_polar": false, "nearest_neighbours_Å": {"Ag–In": 2.9, "Ti–In": 2.95, "Ti–Ti": 2.95, "In–In": 2.96}, "neighbours": {"Ti1": "6 In (2 at 2.95 and 4 at 3.02 Å), 4 Ti at 2.95 Å and 2 Ag at 3.00 Å [cuboctahedron]", "Ti2": "4 Ti (2 at 2.95 and 2 at 2.98 Å), 1 Ag at 2.98 Å and 7 In at 2.99 to 3.05 Å [cuboctahedron]", "Ag": "4 In at 2.90 Å and 8 Ti (4 at 2.98 and 4 at 3.00 Å) [cuboctahedron]", "In1": "4 In at 2.96 Å and 8 Ti (4 at 3.02 and 4 at 3.03 Å) [cuboctahedron]", "In2": "2 Ag at 2.90 Å, 8 Ti (2 at 2.95, 4 at 2.99 and 2 at 3.05 Å) and 2 In at 3.08 Å [cuboctahedron]", "In3": "4 In at 2.96 Å and 8 Ti (2 at 3.02 and 6 at 3.04 Å) [cuboctahedron]"}, "lowest_mixture_of_other_formulas": [{"formula": "TiIn", "space_group": "P4/mmm", "share_of_atoms": 0.667, "formation_energy_eV_per_atom": -0.263, "structure_is_from": "the Materials Project"}, {"formula": "Ti2In", "space_group": "I4/mmm", "share_of_atoms": 0.25, "formation_energy_eV_per_atom": -0.227, "structure_is_from": "OQMD"}, {"formula": "Ag", "share_of_atoms": 0.083}], "energy_above_that_mixture_meV_per_atom": -13}, "structure": {"cell": {"a": 4.185, "b": 12.563, "c": 8.664}, "sites": [["Ti", "4k", 0, 0, 0.2484], ["Ti", "8n", 0, 0.3343, 0.246], ["Ag", "2b", 0.5, 0, 0], ["In", "2c", 0.5, 0, 0.5], ["In", "4i", 0, 0.1603, 0], ["In", "4j", 0, 0.1669, 0.5]], "relaxed_in": "r²SCAN", "before_relaxation": {"source": "a calculated one from the Alexandria database", "space_group": "Cmmm", "cell": {"a": 4.209, "b": 12.596, "c": 8.525}, "sites": [["Ti", "4k", 0, 0, 0.2504], ["Ti", "8n", 0, 0.3331, 0.2469], ["Ag", "2b", 0.5, 0, 0], ["In", "2c", 0.5, 0, 0.5], ["In", "4i", 0, 0.161, 0], ["In", "4j", 0, 0.1671, 0.5]]}}, "run_times": {"relaxation_and_ground_state": ["The learned potential PET-MAD, first guess at the structure, which DFT may not use (12 atoms): 7 s on 4 vCPUs (AMD EPYC).", "r²SCAN single point, 2 runs (12 atoms): 16 s (240 k-points, light settings) and 17 s (48 k-points, spin-polarised) on 4 vCPUs (AMD EPYC).", "r²SCAN single point, 39 runs (spin-polarised): from 10 s (12 atoms, 240 k-points, light settings) to 2.7 min (24 atoms, 150 k-points, light settings) on 16 vCPUs, summing to 19 min.", "r²SCAN relaxation, 4 runs (spin-polarised): from 21 s (12 atoms, 162 k-points, 5 steps) to 79 s (24 atoms, 108 k-points, 5 steps) on 16 vCPUs (AMD EPYC), summing to 2.8 min.", "r²SCAN single point with band energies (12 atoms, 400 k-points, bands at 187 k-points, spin-polarised): 73 s on 16 vCPUs (AMD EPYC).", "Together these used 6.1 vCPU-hours."]}}